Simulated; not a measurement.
{"formula": "CsTl5Bi2", "space_group": "Immm", "property": "optical response and colour of a metal", "method": {"name": "r²SCAN+rVV10", "program": "dft", "known_error": "In our tests on 21 metals, its reflectance near 633 nm missed the measured one by 4 percentage points in the median, but by 19 to 28 in copper, TiN and AuAl₂, and in an earlier test by 38 in VN."}, "notes": ["The spectrum is that of independent particles, without local fields or spin–orbit coupling. The free electrons' damping isn't calculated, but taken as 0.1 eV. The transitions between bands are smeared by 0.1 eV, and their lifetimes, which would smooth peaks and dips, are left out.", "A reflectance is a flat surface's at normal incidence, and the colour is that of its mirror reflection in daylight. They and ε are means over polarisations. The film is free-standing and has that mean ε, and the sunlight is AM1.5G. The sphere is far smaller than the wavelength, and a value for a range is a mean over photon energy.", "The lowest plasmon is taken as the first energy at which ε₁ rises through zero with an ε₂ under 2, or under 5 if that zero is sharp. The strongest peak of energy loss can lie far higher. Over 8 eV ε₁ often grazes zero, so the plasmon can be many eV wide, and another zero could have counted. Its energy hasn't been tested against measurement."], "values": {"unscreened_plasma_energy_of_free_electrons_eV": 2.95, "least_unscreened_plasma_energy_over_polarisations_eV": 2.88, "polarisation_of_plasmon_and_onset": "none, as they are those of the mean ε", "lowest_plasmon_eV": 9.51, "interband_onset_eV": null, "reflectance_percent": {"450 nm": 59, "550 nm": 52, "633 nm": 51, "650 nm": 52}, "permittivity_at_633_nm": {"ε1": 3.7, "ε2": 21}, "interband_ε2": {"0.5 eV": 18, "0.75 eV": 28, "1 eV": 30, "1.25 eV": 23, "1.5 eV": 23, "2 eV": 21, "3 eV": 16, "5 eV": 2.9}, "colour_CIELAB": {"L*": 78, "a*": 1, "b*": -6, "C*": 6}, "sunlight_absorbed_by_an_opaque_piece_percent": 46, "daylight_through_a_10_nm_film_percent": 21, "width_of_hyperbolic_range_eV": 0.0, "absorption_of_a_small_sphere_in_water_um2_per_um3": {"400 to 700 nm": 12, "700 to 1350 nm": 4.8}, "mean_interband_ε2_from_800_to_2500_nm": 25}, "structure": {"cell": {"a": 4.491, "b": 9.235, "c": 13.772}, "sites": [["Cs", "2a", 0, 0, 0], ["Tl", "2d", 0.5, 0, 0.5], ["Tl", "8l", 0, 0.1922, 0.3606], ["Bi", "4j", 0.5, 0, 0.2479]], "relaxed_in": "r²SCAN+rVV10", "starting_structure": "a calculated one from the Alexandria database"}, "ground_state": {"method": "r²SCAN+rVV10", "program": "dft", "energy_above_hull_meV_per_atom": 51, "magnetic_order": "none"}, "notes_on_the_results": {"notes": ["The free electrons' plasma energy is 2.95 eV (2.9 along a, 3.0 along b and 2.9 along c). The mean ε₁ first rises through zero at 0.50 eV, but with an ε₂ of 25 that is too damped to count as a plasmon. The lowest zero that is sharp, or has little loss, is the plasmon at 9.51 eV.", "Up to 8 eV, the mean ε₂ of the transitions between bands has local peaks of 32 at 0.9 eV and 24 at 2.5 eV. It is already over 1 at 0.3 eV, the lowest energy that is looked at, so no onset is given. A clear window, in which it stays under 1 just above the plasmon, is looked for only where the plasmon lies under 5 eV.", "At 633 nm, by axis, ε is 5.5 + 18i along a, −0.85 + 28i along b and 6.5 + 17i along c. Depending on the polarisation, it reflects 48% along a, 59% along b and 46% along c, a contrast of 13 points.", "The absorption of a small sphere of it in water has no strong, clear peak between 0.5 and 5 eV, but rises to 180 μm² per μm³ by 5 eV. The sphere's plasmon needs ε₁ near −3.5 and a small ε₂.", "From 1.93 eV to 2.87 eV, ε₁ is negative for one polarisation and positive for another, and that is the widest of several such stretches. But to count as hyperbolic it has to be larger in size than ε₂ in both, and no such range is 0.05 eV wide. Within that stretch it comes nearest at 2.47 eV, where ε is 1.9 + 19i along a, −5.1 + 27i along b and 5.6 + 26i along c."]}, "run_times": {"this_property": ["r²SCAN+rVV10 single point with independent-particle optics (8 atoms, 288 k-points, 144-point k-mesh for the optics, 129 bands, k·p interpolation between the k-points): 2.1 min on 4 vCPUs (Intel Xeon)."]}}